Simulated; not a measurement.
{"formula": "LaPt5Sb", "space_group": "R-3", "property": "optical response and colour of a metal", "method": {"name": "r²SCAN", "program": "dft", "known_error": "In our tests on 21 metals, its reflectance near 633 nm missed the measured one by 4 percentage points in the median, but by 19 to 28 in copper, TiN and AuAl₂, and in an earlier test by 38 in VN."}, "notes": ["The spectrum is that of independent particles, without local fields or spin–orbit coupling. The free electrons' damping isn't calculated, but taken as 0.1 eV. The transitions between bands are smeared by 0.1 eV, and their lifetimes, which would smooth peaks and dips, are left out.", "A reflectance is a flat surface's at normal incidence, and the colour is that of its mirror reflection in daylight. They and ε are means over polarisations. The film is free-standing and has that mean ε, and the sunlight is AM1.5G. The sphere is far smaller than the wavelength, and a value for a range is a mean over photon energy.", "r²SCAN misplaces the f levels of La, so the transitions from or to them are unreliable.", "The lowest plasmon is taken as the first energy at which ε₁ rises through zero with an ε₂ under 2, or under 5 if that zero is sharp. The strongest peak of energy loss can lie far higher. Over 8 eV ε₁ often grazes zero, so the plasmon can be many eV wide, and another zero could have counted. Its energy hasn't been tested against measurement."], "structure": {"cell": {"a": 5.406, "c": 31.257}, "sites": [["La", "3a", 0, 0, 0], ["La", "3b", 0, 0, 0.5], ["Pt", "6c", 0, 0, 0.1659], ["Pt", "6c", 0, 0, 0.3129], ["Pt", "18f", 0.0015, 0.4489, 0.5734], ["Sb", "6c", 0, 0, 0.3943]], "relaxed_in": "r²SCAN", "starting_structure": "a calculated one, made by putting other elements into a structure from the Materials Project or the Crystallography Open Database and relaxing it with the learned potential PET-OMat"}, "values": {"unscreened_plasma_energy_of_free_electrons_eV": 1.86, "polarisation_of_plasmon_and_onset": "none, as they are those of the mean ε", "lowest_plasmon_eV": 12.64, "interband_onset_eV": null, "reflectance_percent": {"450 nm": 56, "550 nm": 57, "633 nm": 59, "650 nm": 59}, "permittivity_at_633_nm": {"ε1": 2.0, "ε2": 28}, "interband_ε2": {"0.5 eV": 50, "0.75 eV": 51, "1 eV": 51, "1.25 eV": 39, "1.5 eV": 35, "2 eV": 27, "3 eV": 15, "5 eV": 8.5}, "colour_CIELAB": {"L*": 81, "a*": -1, "b*": 1, "C*": 1}, "sunlight_absorbed_by_an_opaque_piece_percent": 40, "daylight_through_a_10_nm_film_percent": 17, "width_of_hyperbolic_range_eV": 0.0, "absorption_of_a_small_sphere_in_water_um2_per_um3": {"400 to 700 nm": 13, "700 to 1350 nm": 3.6}, "mean_interband_ε2_from_800_to_2500_nm": 45}, "ground_state": {"method": "r²SCAN", "program": "dft", "energy_above_hull_meV_per_atom": 8, "magnetic_order": "none"}, "notes_on_the_results": {"notes": ["The mean ε₁ first rises through zero at 0.32 eV, but with an ε₂ of 88 that is too damped to count as a plasmon. The lowest zero that is sharp, or has little loss, is the plasmon at 12.64 eV.", "The mean ε₂ of the transitions between bands is already over 1 at 0.3 eV, the lowest energy that is looked at, so no onset is given. A clear window, in which it stays under 1 just above the plasmon, is looked for only where the plasmon lies under 5 eV.", "At 633 nm, by axis, ε is 5.6 + 31i across c and −5.2 + 22i along c. Depending on the polarisation, it reflects 58% across c and 60% along c, a contrast of 2 points.", "The absorption of a small sphere of it in water has no strong, clear peak between 0.5 and 5 eV, but rises to 60 μm² per μm³ by 5 eV. The sphere's plasmon needs ε₁ near −3.5 and a small ε₂.", "From 5.91 eV to 7.34 eV, ε₁ is negative for one polarisation and positive for another, and that is the widest of several such stretches. But to count as hyperbolic it has to be larger in size than ε₂ in both, and no such range is 0.05 eV wide. Within that stretch it comes nearest at 6.20 eV, where ε is −1.1 + 6.1i across c and 0.55 + 6.1i along c."]}, "run_times": {"this_property": ["r²SCAN single point with independent-particle optics (14 atoms, 256 k-points, 268 bands, k·p interpolation between the k-points): 92 s on 16 vCPUs (AMD EPYC)."]}}